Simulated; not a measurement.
{"formula": "BaF2", "space_group": "Fm-3m", "property": "point defect", "of": {"defect": "K on Ba's site"}, "method": {"name": "HSE06 supercell at one k-point, with the atoms held where r²SCAN left them after a search in PBEsol, and corrected for its size", "program": "VASP 6.6.1, with our DFT code for the band gap and the permittivities, and pydefect 0.10.1 for the correction", "known_error": "Only two deep acceptors' levels were checked, which were 0.06 and 0.13 eV deeper than measured; it binds localised holes less deeply than our study in r²SCAN, by up to 2 eV in the widest gaps."}, "notes": ["Charges from +1 to −1 were calculated, in a supercell of 48 atoms whose images lie 10.7 Å apart. There, at one mean-value k-point, away from Γ, VASP relaxed nine defect structures with PBEsol, and then, with r²SCAN, the best at each charge that the defect held. A relaxation stops, often at its first step in the second functional, once it is predicted to gain under 4 meV more in the first or 8 meV in the second, and that gain is counted. One that runs out of steps may have up to 50 meV left. The size correction (after Kumagai and Oba) uses a static permittivity of 7.7.", "Only the nearest neighbours are listed, so longer bonds may be left out.", "The remaining notes are on the crystal's structure and ground state.", "The gap of a halide in r²SCAN is typically 25 to 35% too narrow, by our tests."], "caution": "Some of these results are doubtful; see the notes after them.", "values": {"host_band_gap_eV": 8.77, "stable_charges": [0, -1], "further_charges_may_be_stable": true, "transition_levels": [{"charges": "0/-1", "above_valence_band_eV": 1.13, "below_conduction_band_eV": 7.63}]}, "structure": {"cell": {"a": 6.194}, "sites": [["Ba", "4a", 0, 0, 0], ["F", "8c", 0.25, 0.25, 0.25]], "relaxed_in": "r²SCAN", "starting_structure": "a measured one from the Crystallography Open Database"}, "ground_state": {"method": "r²SCAN", "program": "our DFT code", "energy_above_hull_meV_per_atom": 0, "magnetic_order": "none"}, "notes_on_the_results": {"notes": ["VASP then ran HSE06 on two of the defect's structures and on the perfect cell, with the atoms held. Those are the states that were stable in r²SCAN or might become so, and the hybrid hasn't tested any other charge. The valence-band top is the perfect cell's highest level, moved by r²SCAN's step from its k-point to the true top, and the gap of 8.8 eV is HSE06's by our DFT code.", "As the Fermi level rises through the gap, the defect's charge goes from 0 to −1. (0/−1) lies 1.13 eV above the valence-band top and 7.63 eV below the conduction-band bottom. No positive state was found to be stable in the gap (but no starting structure put a second hole into the first one's distortion).", "Counting from the valence-band top, the study from r²SCAN's energies, in the same gap, has (0/−1) at 2.45 eV. That study's energy at a charge of 0 isn't plain r²SCAN's, whose self-interaction tends to spread a carrier. The trapped hole's energy is taken from its orbital, as calculated in the same structure without that carrier.", "At a charge of −1, it has 8 F at 2.79 Å, where Ba had 8 F at 2.68 Å. At a charge of 0, with one unpaired electron and 98% of the atoms' spin on two F, it has 8 F at 2.64 to 2.77 Å, where Ba had 8 F at 2.68 Å, and lies 0.3 Å off the site.", "With self-interaction taken out, the study in r²SCAN traps a hole 2.45 eV from the valence-band top, at a charge of 0. Methods can differ by half an eV or more on such a carrier, even on one structure.", "HSE06 often makes so wide a gap too narrow, by a few tenths of an eV or, in the widest, by over 2 eV, so levels may lie further from one edge or both than is given, and one just inside the true gap may be missed."]}, "run_times": {"this_property": ["Our DFT code, r²SCAN single point (3 atoms, 6×6×6 k-mesh): 4 s on 4 vCPUs (AMD EPYC).", "Our DFT code, HSE06 single point with band energies (3 atoms, 5×5×5 k-mesh, bands at 2 k-points): 8 s on 16 vCPUs (AMD EPYC).", "Our DFT code, r²SCAN single point with band energies (3 atoms, 7×7×7 k-mesh, bands at 4 k-points): 4 s on 4 vCPUs (AMD EPYC).", "Our DFT code, r²SCAN DFPT Γ-point phonons, permittivity and Born charges with their ground state (3 atoms, 6×6×6 k-mesh, further k-points of its own for the field's response): 9 s on 4 vCPUs (AMD EPYC).", "pydefect, finite-size charge corrections, 16 runs: 2 to 3 s each on 4 vCPUs, summing to 38 s.", "Its runs, timed or not, include those on the perfect crystal, and the semilocal search for the defect's structures."]}}